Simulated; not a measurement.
{"property": "capture of carriers at a defect's level", "host": "Hf₀.₅Zr₀.₅O₂ in hafnia's polar orthorhombic form, with Hf and Zr in alternate (001) planes", "formula": "HfZrO4", "space_group": "Pc", "defect": "Sr on a site of Hf next to W on a site of Hf", "symbol": "Sr_Hf–W_Hf", "level": "(+1/0)", "series": ["Capture at the levels of Sr_Hf–W_Hf in Hf₀.₅Zr₀.₅O₂ in hafnia's polar orthorhombic form, with Hf and Zr in alternate (001) planes", "Capture at the (+1/0) level of Sr_Hf in Hf₀.₅Zr₀.₅O₂ in hafnia's polar orthorhombic form, with Hf and Zr in alternate (001) planes, alone and with a neighbouring defect", "Capture at the (+1/0) level of W_Hf in Hf₀.₅Zr₀.₅O₂ in hafnia's polar orthorhombic form, with Hf and Zr in alternate (001) planes, alone and with a neighbouring defect"], "method": "Every value is calculated by DFT, and not measured, in our plane-wave PAW DFT code. Each is under its method's name: the screened hybrid HSE06; DD-r²SCAN, which is r²SCAN with a share of 1/ε∞ = 0.205 of unscreened exact exchange; the middle-range hybrid HISS; or plain r²SCAN, whose gap is too narrow. The cell has 144 sites, on r²SCAN's lattice, with one mean-value k-point and smooth cutoffs centred on 510 eV (HSE06 and HISS) and 540 eV (DD-r²SCAN and r²SCAN). Each charge's start came from a search of many sites, shapes and spins in r²SCAN and HSE06, on an earlier build. HSE06 relaxed those starts. To find two states that a downhill path joins, one charge's structure is then given the other charge and relaxed. Each method relaxed both states at those spins, and followed each along the line through the minima, with closed shells kept unpolarised. Lower electronic states were searched for at both minima's structures, and not at the other points. The points take a looser SCF tolerance than the default, which moved a test's energy by under 0.2 meV. Where the carrier leaves its orbital on the defect, the difference of the two curves is extended as a straight line. Levels have Kumagai and Oba's correction (Phys. Rev. B 89, 195205), and count from that method's own band edges. The ions beyond the cell are added, as a second vibration that a point charge displaces, to the relaxation energies, Huang–Rhys factors, light, barriers and cross-sections. Cross-sections follow Alkauskas, Yan and Van de Walle (Phys. Rev. B 90, 075202), on each method's anharmonic curves. All take HSE06's electron–phonon coupling with the bands within 26 meV of the edge, uncorrected for the cell's charge, and a point charge's Sommerfeld factor at HSE06's harmonic mean mass. That analysis is by our own code. There is no spin–orbit coupling, dispersion term, vibrational entropy or narrowing of the gap by vibrations.", "lab_check": {"result": "This kind missed most of the marks that were set before it was compared with measurements. Only its levels passed. The figures are HSE06's, mostly for Si, Ge and GaN, and no gate oxide or silicon nitride was checked.", "levels": "Passed in HSE06 and DD-r²SCAN, and missed in the other two. 55 of 57 were found, and missed by 0.13 eV on average (10% of the gap), and by up to 0.67. DD-r²SCAN's missed by 0.13, HISS's by 0.18 and r²SCAN's by 0.28. Differences within a host missed by 0.14 eV, which is 90% of their mean size, though those over 0.2 eV had the right sign in 93% of pairs. The only three in oxides (Ga₂O₃ and ZnO) were all about 0.4 eV too shallow (34 to 71% of their depth). HSE06's gaps of GaN and AlN are 8% too narrow, and the other hybrids' 5 to 16% too wide. Oxides' gaps may be further off.", "relaxation_energies": "Missed. 20 were too large by 0.17 eV on average (53% of the measured mean), as an offset and not a factor, and the other hybrids' were larger still. In GaN about 0.07 eV of that comes from how the measured ones are defined. Changes within a host were good to 28%, and those over 0.1 eV had the right sign in 96% of pairs. Ten phonon energies were 37% too low, largely as they leave out the ions beyond the cell.", "light": "Missed. All 16 energies were too low, by 0.45 eV on average (17%; DD-r²SCAN's missed by 12% and HISS's by 11%) and by up to 1.3 in ZnO, though changes over 0.2 eV within a host all had the right sign. Ten widths in GaN were within 11% on average, but their order was unreliable.", "cross_sections": "Missed badly. 30 of 44 got a value. The 16 that release under three times their relaxation energy were off by a median factor of 10, and by up to 10⁵. The other 14 were off by a median factor of about 6,000, and by up to 10¹⁰ or more, nearly all too low, as were all 7 at attractive centres.", "barriers": "Missed. The cross-sections' own had a value for only 11, which missed by 0.02 eV on average, or as much as their size. Of the 16 classical barriers on the curves, 8 were under 0.1 eV, and the rest were 0.12 to 2.3 eV. So a high barrier or a small cross-section here doesn't show that the real capture is slow."}, "known_error": "A random sample, of 69 levels of 25 defects, was repeated in HSE06 in a cell about twice as large, at one k-point. In gaps over 2 eV the levels moved by 0.3% of the gap on average, the relaxation energies by 1.5% of their mean and the barriers by 5% of theirs. In narrower gaps those were 1.3%, 7% and 27%, the last mostly in a few cases. Cross-sections typically moved under twofold, but at worst by over 10⁵ (in Ge). By the later, fuller set of those repeats, about one in nine distances between the minima, and one in seven Huang–Rhys factors, moved by 10% or more. Searching 26 crossings in all coordinates changed their barriers by about 20% of their mean, and lowered 5 by over 0.1 eV. In a small cell, VASP's HSE06 repeated 172 sums of the two relaxation energies to 0.3% of their mean in the wider gaps, and to 0.5% in the narrower. In one more it ended in another electronic state, and was 55% higher. A barrier that rests on an extended curve is rough. Searching 61 defects again, with three times the random moves, found a lower state at 7 of their 183 stable charges (4%).", "definitions": "Q is the mass-weighted distance along the straight line from the higher charge's minimum (x = 0) to the lower's (x = 1). A charge's relaxation energy is its energy at the other's structure above its own minimum. Its phonon energy is from the cell's curvature along Q about that minimum, and its Huang–Rhys factor counts the phonons in its relaxation. A barrier on the curves is the least classical energy at which the two states meet, with the carrier at its band's edge. Tunnelling or a crossing off the line can make a real activation energy far lower, and a repulsive centre's field adds to it. Marcus's is (released − λ)²/4λ, for the mean relaxation energy λ, where the two are within twofold. A capture is inverted if it releases more than the final charge's relaxation energy. Light's energies are vertical ones, between the level and that band's edge. They're given where they lie in the gap and both charges keep the carrier on the defect, and don't show that it glows. A width is at half height, for a Gaussian. It takes one vibration along the line for all those in the cell, and so is narrower than they would give wherever soft and stiff ones both take part. A cross-section is for direct capture by many phonons alone, into one final structure, and is the coefficient over √(3kT/m), with the density-of-states mass. It leaves out capture through excited or hydrogen-like states, other vibrations, Auger capture and light, so a real one can be far larger. The carrier is taken to be in its band, though many oxides trap holes by themselves. A host's atom between the sites, with an empty site beside it, has sometimes just swung aside by about 1 Å, with its bonds whole. A small v is a vacancy.", "notes_with_values_in_HSE06_unless_they_name_another_method": ["In this host HSE06 traps a hole with no defect, about 0.35 eV from its band's edge. So a defect binds one only by as much as its level is deeper than that.", "Some of these results are doubtful; see the notes after them."], "band_gap_eV": {"HSE06": 5.62, "DD-r²SCAN": 6.33, "HISS": 6.49, "r²SCAN": 4.47}, "level_above_valence_band_eV": {"HSE06": 0.8, "DD-r²SCAN": 1.17, "HISS": 1.26, "r²SCAN": 0.16}, "distance_between_the_minima_u½Å": {"HSE06": 3.28, "DD-r²SCAN": 3.28, "HISS": 3.3, "r²SCAN": 3.02}, "longest_move_of_an_atom_Å": {"HSE06": 0.28, "DD-r²SCAN": 0.29, "HISS": 0.3, "r²SCAN": 0.26}, "part_of_each_relaxation_energy_from_ions_beyond_the_cell_eV": 0.29, "states": [{"charge": 1, "net_spin_μB": 1, "structure_in_HSE06": "One Sr lies on a 7-fold site of Hf, with 8 O at 2.31 to 3.04 Å. One W lies on a 7-fold site of Hf, with 7 O at 1.77 to 2.29 Å. Those two atoms are 3.82 Å apart.", "relaxation_is_a_rough_one_from_an_extended_curve_in": "HSE06, DD-r²SCAN and r²SCAN", "relaxation_energy_eV": {"HSE06": 1.24, "DD-r²SCAN": 1.34, "HISS": 1.44, "r²SCAN": 0.94}, "phonon_energy_meV": {"HSE06": 31, "DD-r²SCAN": 31, "HISS": 32, "r²SCAN": 27}, "Huang_Rhys_factor": {"HSE06": 35.0, "DD-r²SCAN": 37.0, "HISS": 39.0, "r²SCAN": 28.0}}, {"charge": 0, "net_spin_μB": 0, "structure_in_HSE06": "One Sr lies on a 7-fold site of Hf, with 8 O at 2.25 to 3.05 Å. One W lies on a 7-fold site of Hf, with 7 O at 1.77 to 2.25 Å. Those two atoms are 3.83 Å apart.", "relaxation_energy_eV": {"HSE06": 1.66, "DD-r²SCAN": 1.68, "HISS": 1.77, "r²SCAN": 1.39}, "phonon_energy_meV": {"HSE06": 32, "DD-r²SCAN": 32, "HISS": 33, "r²SCAN": 31}, "Huang_Rhys_factor": {"HSE06": 47.0, "DD-r²SCAN": 47.0, "HISS": 48.0, "r²SCAN": 39.0}}], "electron_capture": {"reaction": "Sr_Hf–W_Hf(+1) + e⁻ → Sr_Hf–W_Hf(0)", "centre": "attractive", "energy_released_eV": {"HSE06": 4.82, "DD-r²SCAN": 5.16, "HISS": 5.24, "r²SCAN": 4.31}, "barrier_rests_on_an_extended_curve_in": "HSE06, DD-r²SCAN and r²SCAN", "Marcus's_barrier_eV": {"HSE06": 1.96, "DD-r²SCAN": 2.2, "HISS": 2.06, "r²SCAN": 2.12}, "emitted_light_eV": {"HSE06": 3.16, "DD-r²SCAN": 3.47, "HISS": 3.47, "r²SCAN": 2.92}, "its_width_at_0_K_eV": {"HSE06": 0.64, "DD-r²SCAN": 0.64, "HISS": 0.66, "r²SCAN": 0.61}, "doubts_on_the_cross_section": "An attractive centre often captures much faster through its hydrogen-like states.", "direct_multiphonon_cross_section_at_300_K_cm²": {"HSE06": "under 1e-24", "DD-r²SCAN": "under 1e-24", "HISS": "under 1e-24", "r²SCAN": "under 1e-24"}, "in_HSE06": {"coupling_eV_per_u½Å": 0.024, "coupling_taken_at": "Sr_Hf–W_Hf(+1)", "Sommerfeld_factor_at_300_K": 9.2}}, "hole_capture": {"reaction": "Sr_Hf–W_Hf(0) + h⁺ → Sr_Hf–W_Hf(+1)", "centre": "neutral", "energy_released_eV": {"HSE06": 0.8, "DD-r²SCAN": 1.17, "HISS": 1.26, "r²SCAN": 0.16}, "barrier_rests_on_an_extended_curve_in": "HSE06, DD-r²SCAN and r²SCAN", "barrier_on_the_curves_eV": {"HSE06": 0.05, "DD-r²SCAN": 0.01, "HISS": 0.01}, "Marcus's_barrier_eV": {"HSE06": 0.07, "DD-r²SCAN": 0.02, "HISS": 0.02, "r²SCAN": 0.22}, "absorbed_light_that_frees_the_carrier_eV": {"HSE06": 2.46, "DD-r²SCAN": 2.86, "HISS": 3.02, "r²SCAN": 1.55}, "direct_multiphonon_cross_section_at_300_K_cm²": {"HSE06": 2.7e-15, "DD-r²SCAN": 1.2e-14, "HISS": 1.2e-14, "r²SCAN": 1.6e-17}, "its_range_among_the_hybrids_in_decades": 0.6, "in_HSE06": {"coupling_eV_per_u½Å": 0.022, "coupling_taken_at": "Sr_Hf–W_Hf(+1)", "Sommerfeld_factor_at_300_K": 1.0, "coefficient_at_300_K_cm³_per_s": 2e-08, "cross_section_cm²": {"150 K": 2.6e-15, "450 K": 2.8e-15}, "its_activation_energy_near_300_K_eV": 0.0}}, "agreement_between_methods": {"the_level_lies": {"in the gap's lower half": "HSE06, DD-r²SCAN, HISS and r²SCAN"}, "the_lower_barrier_on_the_curves_is": {"the hole's": "HSE06, DD-r²SCAN, HISS and r²SCAN"}, "the_electron's_capture_is": {"inverted": "HSE06, DD-r²SCAN, HISS and r²SCAN"}, "the_hole's_capture_is": {"not inverted": "HSE06, DD-r²SCAN, HISS and r²SCAN"}, "range_of_λ_among_the_hybrids_as_percent_of_its_mean": 10}, "atoms_in_HSE06": {"orbital_that_takes_the_carrier": "By Löwdin's projections at x = 0.5 and one k-point, which can make like atoms differ, it has 50% on O9 (mostly p) and 27% on O14 (mostly p), and 10% on the half of the atoms that is furthest from the defect.", "bonds_and_near_distances_that_change_most_Å_from_+1_to_0": ["O9–O14 2.08 → 2.43", "O13–Zr1 2.171 → 2.295", "Zr1–O9 2.094 → 1.973", "Zr2–O14 2.194 → 2.075", "Hf1–O15 2.053 → 2.136", "O9–Sr1 2.322 → 2.251", "O9–Hf1 2.089 → 2.019"], "columns": "atom | place at x = 0, in Å from the defect's middle | move to x = 1, in Å | moments at x = 0 and 1, in μB | Bader charges likewise", "nearest_atoms": ["Sr1 | -1.40 -1.30 0.01 | 0.02 -0.05 0.02 | 0.04 0.00 | 1.61 1.60", "W1 | 1.40 1.30 -0.01 | -0.02 0.00 0.00 | 0.00 0.00 | 3.22 3.21", "O1 | 0.63 -0.10 -0.77 | 0.01 -0.01 0.01 | 0.00 0.00 | -1.13 -1.12", "O2 | 1.83 0.32 1.60 | 0.00 -0.01 0.01 | 0.00 0.00 | -1.27 -1.28", "O3 | 2.28 2.55 -1.21 | -0.02 -0.01 0.00 | 0.00 0.00 | -1.28 -1.28", "O4 | 0.11 2.22 1.13 | 0.00 0.00 0.02 | 0.00 0.00 | -1.30 -1.30", "O5 | 3.10 0.38 -0.62 | 0.00 0.00 0.00 | 0.00 0.00 | -1.31 -1.31", "O7 | -0.22 2.28 -1.30 | -0.02 -0.02 0.04 | 0.00 0.00 | -1.34 -1.35", "O9 | -2.23 0.71 -0.79 | -0.09 -0.24 -0.12 | 0.56 0.00 | -1.00 -1.35", "O10 | -0.69 -0.37 2.12 | 0.00 -0.01 0.01 | 0.00 0.00 | -1.33 -1.33", "Hf1 | -4.04 1.30 0.06 | 0.12 0.02 -0.10 | 0.00 0.00 | 2.78 2.78", "Zr1 | -1.58 1.32 -2.69 | -0.08 -0.03 0.10 | 0.00 0.00 | 2.72 2.72", "O13 | -0.03 2.28 -3.87 | 0.00 0.01 0.02 | 0.00 0.00 | -1.39 -1.39", "Zr2 | -4.29 3.67 -2.56 | 0.02 0.00 0.00 | 0.02 0.00 | 2.74 2.74"]}, "curves_in_HSE06": {"columns": "x | Q in u½Å | the cell's energy in eV above its own minimum, of Sr_Hf–W_Hf(+1) | of Sr_Hf–W_Hf(0). Brackets mark a point that the curve leaves out, as one charge's electrons are changing their state there or before it, and a dash one that wasn't obtained.", "points": ["-1.01 | -3.33 | 1.409 | (5.554)", "-0.68 | -2.23 | 0.614 | 3.986", "-0.35 | -1.16 | 0.159 | 2.561", "0.00 | 0.00 | 0.000 | 1.371", "0.25 | 0.82 | 0.072 | 0.760", "0.50 | 1.64 | 0.271 | 0.333", "0.75 | 2.46 | 0.560 | 0.082", "1.00 | 3.28 | (0.847) | 0.000", "1.33 | 4.35 | (1.003) | 0.135", "1.69 | 5.53 | – | 0.595", "2.06 | 6.75 | – | 1.396", "2.45 | 8.03 | – | 2.597"]}, "host_crystal": {"primitive_cell_Å": ["0.0000 5.0511 0.0000", "-0.0077 0.0000 5.0781", "5.2654 0.0000 -0.0080"], "supercell_matrix": [[-2, 1, -1], [1, -2, -1], [-1, -2, 1]], "nearest_image_Å": 12.5, "means_over_directions_in_r²SCAN": {"optical_permittivity": 4.88, "static_permittivity": 23.6, "mean_longitudinal_optical_phonon_meV": 83}, "masses_of_one_band_and_valley_in_HSE06": {"electron": {"density_of_states": 1.8, "harmonic_mean": 1.8}, "hole": {"density_of_states": 2.5, "harmonic_mean": 1.7}}}, "notes_on_the_results": {"notes_with_values_in_HSE06_unless_they_name_another_method": ["Sr_Hf–W_Hf(+1) is never the lowest charge (a negative U), by at least 0.19 eV: +2 and 0 are equal at 0.99 eV from the valence band's edge."]}, "run_times": ["HSE06 relaxation and search for lower electronic states in our DFT code, 3 runs (144 atoms): 28 to 34 s each on one H100.", "HSE06 in our DFT code: both charges' relaxations, the points of both curves, and the searches for lower electronic states (144 atoms): 230 s on one H100.", "HSE06 relaxation of the perfect supercell, and band edges in the primitive cell, in our DFT code (144 atoms): 24 s on one H200.", "HSE06 electron–phonon couplings with the band edges in our DFT code (144 atoms): 104 s on one H100.", "DD-r²SCAN in our DFT code: both charges' relaxations, the points of both curves, and the searches for lower electronic states (144 atoms): 334 s on one H100.", "DD-r²SCAN relaxation of the perfect supercell, and band edges in the primitive cell, in our DFT code (144 atoms): 24 s on one H200.", "HISS in our DFT code: both charges' relaxations, the points of both curves, and the searches for lower electronic states (144 atoms): 346 s on one H100.", "HISS relaxation of the perfect supercell, and band edges in the primitive cell, in our DFT code (144 atoms): 34 s on one H200.", "r²SCAN in our DFT code: both charges' relaxations, the points of both curves, and the searches for lower electronic states (144 atoms): 887 s on 32 vCPUs (Intel Xeon 6975P-C).", "r²SCAN relaxation of the perfect supercell, and band edges in the primitive cell, in our DFT code (144 atoms): 17 s on 32 vCPUs (AMD EPYC)."]}